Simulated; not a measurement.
{"formula": "Nb5CrRu4", "space_group": "P4/mmm", "property": "relaxed structure and formation energy", "method": {"name": "r²SCAN", "program": "dft", "known_error": "On alloys and other crystals with few anions or none in our tests, it missed measured formation enthalpies by 0.05 eV per atom and volumes by 1.5% on average. Its competing phases and elements may have used any of our builds. Put on one zero, their energies agreed within 0.13 meV per atom in nine of ten, but about one magnetic run in fifty ended in another state."}, "notes": ["A learned potential took the relaxation's first steps, and DFT finished it. No distortion of lower symmetry was looked for, except any that an order of spins or orbitals brings, so the crystal may be unstable against one.", "The hull is built from a list of measured and predicted phases of these elements, in the same method. Most of those were relaxed by a learned potential and then loosely by DFT, which in a few left the potential's cell as it was.", "In our tests the cohesive energies of 22 transition metals missed by 0.4 eV per atom on average, and a compound carries its elements' errors in proportion.", "The states at the Fermi level are averaged over about 0.1 eV.", "A label such as Nb1 counts that element's sites, in the structure's order.", "The formation energy is relative to bcc Nb, antiferromagnetic bcc Cr and hcp Ru.", "Our list of phases has no other structure of this formula, so none was compared.", "r²SCAN puts the magnetic metals Cr, Fe and Co too low in energy beside many of their compounds, so one that has been made can seem unstable, most of all where that element is among its competing phases. In our tests, the formation energies of CoSb, Co₂P, Zr₂Co, HfCo₂, FeGe, FeSi and Cr₃Si lay about 0.1 to 0.2 eV per atom above measured ones, but those of Pt's alloys with Cr or Fe (CrPt₃, FePt, FePt₃ and Fe₃Pt) lay about as far below."], "caution": "Some of these results are doubtful; see the notes after them.", "structure": {"cell": {"a": 3.097, "c": 16.285}, "sites": [["Nb", "1a", 0, 0, 0], ["Nb", "2g", 0, 0, 0.2055], ["Nb", "2g", 0, 0, 0.4081], ["Cr", "1d", 0.5, 0.5, 0.5], ["Ru", "2h", 0.5, 0.5, 0.1137], ["Ru", "2h", 0.5, 0.5, 0.3056]], "relaxed_in": "r²SCAN", "before_relaxation": {"source": "a calculated one from the Alexandria database", "space_group": "P4/mmm", "cell": {"a": 3.1, "c": 16.558}, "sites": [["Nb", "1a", 0, 0, 0], ["Nb", "2g", 0, 0, 0.2057], ["Nb", "2g", 0, 0, 0.4088], ["Cr", "1d", 0.5, 0.5, 0.5], ["Ru", "2h", 0.5, 0.5, 0.1112], ["Ru", "2h", 0.5, 0.5, 0.307]]}}, "values": {"formation_energy_eV_per_atom": -0.202, "energy_above_hull_meV_per_atom": 66, "cohesive_energy_eV_per_atom": 6.29, "band_gap_eV": 0.0, "states_at_fermi_level_per_eV_per_atom": 0.52, "unenhanced_sommerfeld_coefficient_mJ_per_K2_per_mol_of_atoms": 1.23, "density_g_per_cm3": 9.79, "volume_Å3_per_atom": 15.62, "magnetic_order": "ferromagnetic", "kind_of_order_is_decided_in_this_method": false, "net_moment_μB_per_formula_unit": 0.53, "dimensions_of_bonding": 3, "is_polar": false, "nearest_neighbours_Å": {"Nb–Cr": 2.65, "Nb–Ru": 2.65}, "neighbours": {"Nb1": "8 Ru at 2.87 Å and 6 Nb (4 at 3.10 and 2 at 3.35 Å)", "Nb2": "8 Ru (4 at 2.65 and 4 at 2.73 Å) and 6 Nb (4 at 3.10, 1 at 3.30 and 1 at 3.35 Å)", "Nb3": "4 Cr at 2.65 Å, 4 Ru at 2.75 Å and 6 Nb (1 at 2.99, 4 at 3.10 and 1 at 3.30 Å)", "Cr": "8 Nb at 2.65 Å, 4 Cr at 3.10 Å and 2 Ru at 3.17 Å", "Ru1": "8 Nb (4 at 2.65 and 4 at 2.87 Å) and 5 Ru (4 at 3.10 and 1 at 3.13 Å)", "Ru2": "8 Nb (4 at 2.73 and 4 at 2.75 Å), 5 Ru (4 at 3.10 and 1 at 3.13 Å) and 1 Cr at 3.17 Å"}, "lowest_mixture_of_other_formulas": [{"formula": "NbRu", "space_group": "Immm", "share_of_atoms": 0.6, "formation_energy_eV_per_atom": -0.309, "structure_is_by_analogy": true}, {"formula": "Nb2Ru", "space_group": "P-3m1", "share_of_atoms": 0.3, "formation_energy_eV_per_atom": -0.275, "structure_is_from": "OQMD"}, {"formula": "Cr", "share_of_atoms": 0.1}], "energy_above_that_mixture_meV_per_atom": 66}, "notes_on_the_results": {"notes": ["Another state ties with parallel spins, which are shown by convention.", "The magnetic order is undecided, since the lowest states are too close to rank with confidence. DFT often gives a metal weak moments that the real one lacks, so this one's may not be real."]}, "run_times": {"relaxation_and_ground_state": ["The learned potential PET-OMat, first guess at the structure, which DFT may not use (10 atoms): 8 s on 4 vCPUs (Intel Xeon).", "r²SCAN single point, 8 runs (10 atoms): from 10 s (256 k-points, light settings) to 39 s (256 k-points, spin-polarised, light settings) on 4 vCPUs (AMD EPYC), summing to 2.8 min.", "r²SCAN single point, 11 runs (spin-polarised): from 13 s (20 atoms, 128 k-points, light settings) to 35 s (20 atoms, 288 k-points) on 16 vCPUs (AMD EPYC), summing to 3.6 min.", "r²SCAN relaxation (10 atoms, 288 k-points, spin-polarised, 6 steps): 21 s on 16 vCPUs (AMD EPYC).", "r²SCAN single point, 2 runs (20 atoms, spin-polarised, light settings): 46 s (128 k-points) and 2.5 min (98 k-points) on 16 vCPUs (AMD EPYC).", "r²SCAN single point with band energies (10 atoms, 576 k-points, bands at 162 k-points, spin-polarised): 20 s on 16 vCPUs (AMD EPYC).", "Together these used 2.2 vCPU-hours."]}}